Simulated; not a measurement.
{"series": "X–H + H₂O → X–OH + H₂ (X is the site's own atom), at the dangling bond that H127 leaves in a stack of SiO₂ on Si(110), and in stacks of the same bonding, by the channel's share of Ge", "what_changes": "the channel's share of Ge", "about": "These values are gathered from the members' own records, and the series may have further members that aren't given here. A pair of members is compared in the methods that have both. The methods disagree on it if two put it in opposite orders, each by more than any stated margin, and it's otherwise too close to tell if one is within that margin. Signs are counted likewise. A percentage is null where the mean size is within the margin. Agreement between methods doesn't show that they're right.", "quantities": [{"quantity": "the barrier from the start, in eV", "methods_and_checks": ["Plane-wave PAW DFT, with waves that fade out about a cutoff of 510 eV and end at 561, the one k-point (¼, ¼, ¼) and 0.01 eV of Gaussian smearing. A learned potential proposed each route, and r²SCAN and HSE06 each relaxed its ends and its elastic band, unless a member's note says otherwise. The other hybrids are single points on HSE06's path, and the other functionals on r²SCAN's. Each member has its own lowest route, so the partner atoms can differ, as well as what the series changes. A route has a start and an end. Each is this route's own local minimum, with the reactants or the products side by side, and their lowest form can lie well under it. Against 10 measured activation energies of H₂'s reaction with dangling bonds and of the H's loss, with zero-point terms, HSE06 was 0.35 eV off on average (16% of their size). That missed our marks, but beat predicting no change between like cases. The others' mean misses were: HISS 0.36 eV (17%), r²SCAN 0.39 eV (18%). At the Si and Ge of a channel, its barriers counted from H₂ in the gas were on average 0.33 eV too low (21%), and its energies to free an H atom 0.48 eV too high (18%). Some of the measured barriers count from H₂ dissolved in the oxide, which could move that first error by 0.1 eV (6%) either way. Those are all in Si, SiGe, SiC or SiO₂, and no other material's, passivant's or step's energy was checked."], "members": [{"member": "0%: a dangling bond on Si, backed by three O, with Si", "note": "In HSE06 and r²SCAN an atom over 5 Å away moves by over 0.4 Å between the ends, so the energies may include a change in the stack itself. In r²SCAN another route's start, with the reactants placed otherwise, lies 0.51 eV under this one's, so the barrier from there is that much higher.", "HSE06": 0.9, "HISS": 1.02, "r²SCAN": 0.88, "r²SCAN+rVV10": 0.87, "RPBE": 0.79}, {"member": "25%: a dangling bond on Si, backed by three O, with Si₀.₇₅Ge₀.₂₅", "note": "In HSE06 and r²SCAN an atom over 5 Å away moves by over 0.4 Å between the ends, so the energies may include a change in the stack itself.", "HSE06": 0.89, "HISS": 1.02, "r²SCAN": 0.88, "r²SCAN+rVV10": 0.87, "RPBE": 0.78}], "agreement": {"margin": 0.05, "all methods": {"on_each_member's_sign": {"agree": 2, "disagree": 0}, "on_each_pair's_order": {"agree": 0, "disagree": 0, "too_close_to_tell": 1}}, "HISS against HSE06": {"on_each_member's_sign": {"agree": 2, "disagree": 0}, "on_each_pair's_order": {"agree": 0, "disagree": 0, "too_close_to_tell": 1}, "mean_difference": 0.125, "mean_absolute_difference_as_percent_of_the_mean_size": 14.0, "mean_absolute_difference_in_changes_between_members_as_percent_of_their_mean_size": null}, "r²SCAN against HSE06": {"on_each_member's_sign": {"agree": 2, "disagree": 0}, "on_each_pair's_order": {"agree": 0, "disagree": 0, "too_close_to_tell": 1}, "mean_difference": -0.015, "mean_absolute_difference_as_percent_of_the_mean_size": 1.7, "mean_absolute_difference_in_changes_between_members_as_percent_of_their_mean_size": null}, "r²SCAN+rVV10 against HSE06": {"on_each_member's_sign": {"agree": 2, "disagree": 0}, "on_each_pair's_order": {"agree": 0, "disagree": 0, "too_close_to_tell": 1}, "mean_difference": -0.025, "mean_absolute_difference_as_percent_of_the_mean_size": 2.8, "mean_absolute_difference_in_changes_between_members_as_percent_of_their_mean_size": null}, "RPBE against HSE06": {"on_each_member's_sign": {"agree": 2, "disagree": 0}, "on_each_pair's_order": {"agree": 0, "disagree": 0, "too_close_to_tell": 1}, "mean_difference": -0.11, "mean_absolute_difference_as_percent_of_the_mean_size": 12.3, "mean_absolute_difference_in_changes_between_members_as_percent_of_their_mean_size": null}}}, {"quantity": "the reverse barrier, in eV", "methods_and_checks": ["Plane-wave PAW DFT, with waves that fade out about a cutoff of 510 eV and end at 561, the one k-point (¼, ¼, ¼) and 0.01 eV of Gaussian smearing. A learned potential proposed each route, and r²SCAN and HSE06 each relaxed its ends and its elastic band, unless a member's note says otherwise. The other hybrids are single points on HSE06's path, and the other functionals on r²SCAN's. Each member has its own lowest route, so the partner atoms can differ, as well as what the series changes. A route has a start and an end. Each is this route's own local minimum, with the reactants or the products side by side, and their lowest form can lie well under it. Against 10 measured activation energies of H₂'s reaction with dangling bonds and of the H's loss, with zero-point terms, HSE06 was 0.35 eV off on average (16% of their size). That missed our marks, but beat predicting no change between like cases. The others' mean misses were: HISS 0.36 eV (17%), r²SCAN 0.39 eV (18%). At the Si and Ge of a channel, its barriers counted from H₂ in the gas were on average 0.33 eV too low (21%), and its energies to free an H atom 0.48 eV too high (18%). Some of the measured barriers count from H₂ dissolved in the oxide, which could move that first error by 0.1 eV (6%) either way. Those are all in Si, SiGe, SiC or SiO₂, and no other material's, passivant's or step's energy was checked."], "members": [{"member": "0%: a dangling bond on Si, backed by three O, with Si", "note": "In HSE06 and r²SCAN an atom over 5 Å away moves by over 0.4 Å between the ends, so the energies may include a change in the stack itself. In r²SCAN another route's start, with the reactants placed otherwise, lies 0.51 eV under this one's, so the barrier from there is that much higher.", "HSE06": 2.11, "HISS": 2.3, "r²SCAN": 2.14, "r²SCAN+rVV10": 2.12, "RPBE": 1.99}, {"member": "25%: a dangling bond on Si, backed by three O, with Si₀.₇₅Ge₀.₂₅", "note": "In HSE06 and r²SCAN an atom over 5 Å away moves by over 0.4 Å between the ends, so the energies may include a change in the stack itself.", "HSE06": 2.09, "HISS": 2.29, "r²SCAN": 2.12, "r²SCAN+rVV10": 2.1, "RPBE": 1.96}], "agreement": {"margin": 0.05, "all methods": {"on_each_member's_sign": {"agree": 2, "disagree": 0}, "on_each_pair's_order": {"agree": 0, "disagree": 0, "too_close_to_tell": 1}}, "HISS against HSE06": {"on_each_member's_sign": {"agree": 2, "disagree": 0}, "on_each_pair's_order": {"agree": 0, "disagree": 0, "too_close_to_tell": 1}, "mean_difference": 0.195, "mean_absolute_difference_as_percent_of_the_mean_size": 9.3, "mean_absolute_difference_in_changes_between_members_as_percent_of_their_mean_size": null}, "r²SCAN against HSE06": {"on_each_member's_sign": {"agree": 2, "disagree": 0}, "on_each_pair's_order": {"agree": 0, "disagree": 0, "too_close_to_tell": 1}, "mean_difference": 0.03, "mean_absolute_difference_as_percent_of_the_mean_size": 1.4, "mean_absolute_difference_in_changes_between_members_as_percent_of_their_mean_size": null}, "r²SCAN+rVV10 against HSE06": {"on_each_member's_sign": {"agree": 2, "disagree": 0}, "on_each_pair's_order": {"agree": 0, "disagree": 0, "too_close_to_tell": 1}, "mean_difference": 0.01, "mean_absolute_difference_as_percent_of_the_mean_size": 0.5, "mean_absolute_difference_in_changes_between_members_as_percent_of_their_mean_size": null}, "RPBE against HSE06": {"on_each_member's_sign": {"agree": 2, "disagree": 0}, "on_each_pair's_order": {"agree": 0, "disagree": 0, "too_close_to_tell": 1}, "mean_difference": -0.125, "mean_absolute_difference_as_percent_of_the_mean_size": 6.0, "mean_absolute_difference_in_changes_between_members_as_percent_of_their_mean_size": null}}}, {"quantity": "the reaction energy, in eV", "methods_and_checks": ["Plane-wave PAW DFT, with waves that fade out about a cutoff of 510 eV and end at 561, the one k-point (¼, ¼, ¼) and 0.01 eV of Gaussian smearing. A learned potential proposed each route, and r²SCAN and HSE06 each relaxed its ends and its elastic band, unless a member's note says otherwise. The other hybrids are single points on HSE06's path, and the other functionals on r²SCAN's. Each member has its own lowest route, so the partner atoms can differ, as well as what the series changes. A route has a start and an end. Each is this route's own local minimum, with the reactants or the products side by side, and their lowest form can lie well under it. Against 10 measured activation energies of H₂'s reaction with dangling bonds and of the H's loss, with zero-point terms, HSE06 was 0.35 eV off on average (16% of their size). That missed our marks, but beat predicting no change between like cases. The others' mean misses were: HISS 0.36 eV (17%), r²SCAN 0.39 eV (18%). At the Si and Ge of a channel, its barriers counted from H₂ in the gas were on average 0.33 eV too low (21%), and its energies to free an H atom 0.48 eV too high (18%). Some of the measured barriers count from H₂ dissolved in the oxide, which could move that first error by 0.1 eV (6%) either way. Those are all in Si, SiGe, SiC or SiO₂, and no other material's, passivant's or step's energy was checked."], "members": [{"member": "0%: a dangling bond on Si, backed by three O, with Si", "note": "In HSE06 and r²SCAN an atom over 5 Å away moves by over 0.4 Å between the ends, so the energies may include a change in the stack itself. In r²SCAN another route's start, with the reactants placed otherwise, lies 0.51 eV under this one's, so the barrier from there is that much higher.", "HSE06": -1.21, "HISS": -1.28, "r²SCAN": -1.26, "r²SCAN+rVV10": -1.25, "RPBE": -1.2}, {"member": "25%: a dangling bond on Si, backed by three O, with Si₀.₇₅Ge₀.₂₅", "note": "In HSE06 and r²SCAN an atom over 5 Å away moves by over 0.4 Å between the ends, so the energies may include a change in the stack itself.", "HSE06": -1.2, "HISS": -1.27, "r²SCAN": -1.25, "r²SCAN+rVV10": -1.23, "RPBE": -1.18}], "agreement": {"margin": 0.05, "all methods": {"on_each_member's_sign": {"agree": 2, "disagree": 0}, "on_each_pair's_order": {"agree": 0, "disagree": 0, "too_close_to_tell": 1}}, "HISS against HSE06": {"on_each_member's_sign": {"agree": 2, "disagree": 0}, "on_each_pair's_order": {"agree": 0, "disagree": 0, "too_close_to_tell": 1}, "mean_difference": -0.07, "mean_absolute_difference_as_percent_of_the_mean_size": 5.8, "mean_absolute_difference_in_changes_between_members_as_percent_of_their_mean_size": null}, "r²SCAN against HSE06": {"on_each_member's_sign": {"agree": 2, "disagree": 0}, "on_each_pair's_order": {"agree": 0, "disagree": 0, "too_close_to_tell": 1}, "mean_difference": -0.05, "mean_absolute_difference_as_percent_of_the_mean_size": 4.1, "mean_absolute_difference_in_changes_between_members_as_percent_of_their_mean_size": null}, "r²SCAN+rVV10 against HSE06": {"on_each_member's_sign": {"agree": 2, "disagree": 0}, "on_each_pair's_order": {"agree": 0, "disagree": 0, "too_close_to_tell": 1}, "mean_difference": -0.035, "mean_absolute_difference_as_percent_of_the_mean_size": 2.9, "mean_absolute_difference_in_changes_between_members_as_percent_of_their_mean_size": null}, "RPBE against HSE06": {"on_each_member's_sign": {"agree": 2, "disagree": 0}, "on_each_pair's_order": {"agree": 0, "disagree": 0, "too_close_to_tell": 1}, "mean_difference": 0.015, "mean_absolute_difference_as_percent_of_the_mean_size": 1.2, "mean_absolute_difference_in_changes_between_members_as_percent_of_their_mean_size": null}}}, {"quantity": "the top's height over the separated reactants, with the site neutral, any molecule in the gas and any carrier at the band edge of the material that each member names, in eV", "methods_and_checks": ["Plane-wave PAW DFT, with waves that fade out about a cutoff of 510 eV and end at 561, the one k-point (¼, ¼, ¼) and 0.01 eV of Gaussian smearing. A learned potential proposed each route, and r²SCAN and HSE06 each relaxed its ends and its elastic band, unless a member's note says otherwise. The other hybrids are single points on HSE06's path, and the other functionals on r²SCAN's. Each member has its own lowest route, so the partner atoms can differ, as well as what the series changes. A route has a start and an end. Each is this route's own local minimum, with the reactants or the products side by side, and their lowest form can lie well under it. Against 10 measured activation energies of H₂'s reaction with dangling bonds and of the H's loss, with zero-point terms, HSE06 was 0.35 eV off on average (16% of their size). That missed our marks, but beat predicting no change between like cases. The others' mean misses were: HISS 0.36 eV (17%), r²SCAN 0.39 eV (18%). At the Si and Ge of a channel, its barriers counted from H₂ in the gas were on average 0.33 eV too low (21%), and its energies to free an H atom 0.48 eV too high (18%). Some of the measured barriers count from H₂ dissolved in the oxide, which could move that first error by 0.1 eV (6%) either way. Those are all in Si, SiGe, SiC or SiO₂, and no other material's, passivant's or step's energy was checked."], "members": [{"member": "0%: a dangling bond on Si, backed by three O, with Si", "note": "In HSE06 and r²SCAN an atom over 5 Å away moves by over 0.4 Å between the ends, so the energies may include a change in the stack itself. In r²SCAN another route's start, with the reactants placed otherwise, lies 0.51 eV under this one's, so the barrier from there is that much higher.", "HSE06": 1.47, "HISS": 1.52, "r²SCAN": 1.22, "r²SCAN+rVV10": 1.01, "RPBE": 1.91}, {"member": "25%: a dangling bond on Si, backed by three O, with Si₀.₇₅Ge₀.₂₅", "note": "In HSE06 and r²SCAN an atom over 5 Å away moves by over 0.4 Å between the ends, so the energies may include a change in the stack itself.", "HSE06": 1.46, "HISS": 1.51, "r²SCAN": 1.21, "r²SCAN+rVV10": 0.99, "RPBE": 1.89}], "agreement": {"margin": 0.05, "all methods": {"on_each_member's_sign": {"agree": 2, "disagree": 0}, "on_each_pair's_order": {"agree": 0, "disagree": 0, "too_close_to_tell": 1}}, "HISS against HSE06": {"on_each_member's_sign": {"agree": 2, "disagree": 0}, "on_each_pair's_order": {"agree": 0, "disagree": 0, "too_close_to_tell": 1}, "mean_difference": 0.05, "mean_absolute_difference_as_percent_of_the_mean_size": 3.4, "mean_absolute_difference_in_changes_between_members_as_percent_of_their_mean_size": null}, "r²SCAN against HSE06": {"on_each_member's_sign": {"agree": 2, "disagree": 0}, "on_each_pair's_order": {"agree": 0, "disagree": 0, "too_close_to_tell": 1}, "mean_difference": -0.25, "mean_absolute_difference_as_percent_of_the_mean_size": 17.1, "mean_absolute_difference_in_changes_between_members_as_percent_of_their_mean_size": null}, "r²SCAN+rVV10 against HSE06": {"on_each_member's_sign": {"agree": 2, "disagree": 0}, "on_each_pair's_order": {"agree": 0, "disagree": 0, "too_close_to_tell": 1}, "mean_difference": -0.465, "mean_absolute_difference_as_percent_of_the_mean_size": 31.7, "mean_absolute_difference_in_changes_between_members_as_percent_of_their_mean_size": null}, "RPBE against HSE06": {"on_each_member's_sign": {"agree": 2, "disagree": 0}, "on_each_pair's_order": {"agree": 0, "disagree": 0, "too_close_to_tell": 1}, "mean_difference": 0.435, "mean_absolute_difference_as_percent_of_the_mean_size": 29.7, "mean_absolute_difference_in_changes_between_members_as_percent_of_their_mean_size": null}}}]}